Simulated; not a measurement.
{"formula": "RbFe2I8", "space_group": "C2/m", "property": "one free layer's structure and bands, and the energy to peel it off the crystal", "method": {"name": "r²SCAN+U+rVV10 (U = 2.5 eV on Fe), with HSE06 for the gap that is marked so", "program": "dft", "known_error": "Layers with moments or a Hubbard U are all but untested against measurement, and in our tests of r²SCAN+rVV10 on others its exfoliation energies lay within the wide scatter of measurements for three crystals and 35% under the one measurement for a fourth, the gaps of 11 monolayers were on average a fifth narrower than tunnelling spectra give on a substrate (which itself narrows them), and the ionisation energies of three dichalcogenides were within 0.15 eV of the usual values on a substrate, so that with the narrow gaps their affinities came out 0.4 to 0.6 eV too large, while wide-gap BN's ionisation energy was 1.5 eV too small. Those tests were all without HSE06."}, "notes": ["The gap is called direct or indirect in the zone of the layer's magnetic cell.", "Here k is in the reciprocal vectors of the layer's cell.", "The layer's gap and levels depend on the Hubbard U, and on the program: in our tests on three such layers, two programs' gaps differed by 0.03 to 0.5 eV.", "The layer's other figures leave out spin–orbit coupling.", "The free layer keeps the order of spins that it has within the crystal, and no other was tried.", "The shortest contact between the crystal's layers is I–I.", "The layer was relaxed with about 14 Å of vacuum between its images, keeping its symmetry, and wasn't tested for distortions or unstable vibrations. Its cell is converged to about 0.3% by its stress, with any steps made between relaxations in fixed cells.", "The space group and the ground state are the bulk crystal's, as are the sizes of the errors in the later notes, though their warnings about the method hold for the layer too.", "The remaining notes are on the crystal's structure and ground state.", "In our tests on five chlorides and bromides, the gap in r²SCAN with a U was up to 1.5 eV too narrow.", "With spin–orbit coupling a gap in r²SCAN+U+rVV10 is usually too narrow, so it needn't be nearer the real one than the gap without.", "r²SCAN+U+rVV10 can choose the wrong magnetic order, or give one to a crystal that really has none."], "caution": "Some of these results are doubtful; see the notes after them.", "structure": {"free_layer": {"layer_group_in_its_standard_setting": "p112/m", "cell": {"a": 13.557, "b": 13.361, "gamma": 101.69}, "columns": ["element", "x", "y", "height_Å", "moment_within_its_sphere_μB"], "atoms": [["Rb", 0.0, 0.0, 0.0, 0.0], ["Rb", 0.5, 0.0, 0.0, 0.0], ["Fe", 0.183, 0.7607, 0.0, -3.77], ["Fe", 0.317, 0.2393, 0.0, 3.77], ["Fe", 0.6831, 0.7607, 0.0, 3.77], ["Fe", 0.8169, 0.2393, 0.0, -3.77], ["I", 0.1411, 0.8486, -2.114, -0.12], ["I", 0.3589, 0.1514, -2.114, 0.12], ["I", 0.6411, 0.8486, -2.114, 0.12], ["I", 0.8589, 0.1514, -2.114, -0.12], ["I", 0.1087, 0.5647, 0.0, 0.07], ["I", 0.1369, 0.2673, 0.0, 0.07], ["I", 0.3631, 0.7327, 0.0, -0.07], ["I", 0.3912, 0.4353, 0.0, -0.07], ["I", 0.6088, 0.5647, 0.0, -0.07], ["I", 0.6369, 0.2673, 0.0, -0.07], ["I", 0.8631, 0.7327, 0.0, 0.07], ["I", 0.8912, 0.4353, 0.0, 0.07], ["I", 0.1411, 0.8486, 2.114, -0.12], ["I", 0.3589, 0.1514, 2.114, 0.12], ["I", 0.6411, 0.8486, 2.114, 0.12], ["I", 0.8589, 0.1514, 2.114, -0.12]], "relaxed_in": "r²SCAN+U+rVV10 (U = 2.5 eV on Fe)"}, "bulk_crystal": {"cell": {"a": 13.333, "b": 11.973, "c": 6.611, "beta": 101.23}, "sites": [["Rb", "2a", 0, 0, 0], ["Fe", "4i", 0.2385, 0, 0.6253], ["I", "4i", 0.2663, 0, 0.2561], ["I", "4i", 0.4347, 0, 0.7742], ["I", "8j", 0.1485, 0.1764, 0.7059]], "relaxed_in": "r²SCAN+U+rVV10 (U = 2.5 eV on Fe)", "starting_structure": "a calculated one from the Alexandria database"}}, "values": {"exfoliation_energy_meV_per_Å2": 8.0, "exfoliation_energy_meV_per_atom": 63, "layer_band_gap_eV": 0.91, "layer_gap_is_direct": null, "layer_least_direct_gap_eV": 0.92, "layer_least_direct_gap_at": "k = (0, 0.5)", "layer_band_gap_hse06_eV": 1.36, "layer_band_gap_with_spin_orbit_eV": 0.84, "layer_ionisation_energy_eV": 6.55, "layer_electron_affinity_eV": 5.64, "layer_magnetic_order": "antiferromagnetic", "layer_thickness_between_outermost_nuclei_Å": 4.23, "layer_strain_when_freed_percent": {"least": 0.0, "greatest": 2.5}, "layer_spacing_in_the_crystal_Å": 5.99, "shortest_contact_between_layers_Å": 4.03}, "ground_state": {"method": "r²SCAN+U+rVV10", "program": "dft", "energy_above_hull_meV_per_atom": 150, "magnetic_order": "antiferromagnetic"}, "notes_on_the_results": {"notes": ["The layer's gap comes out indirect, with its valence top at k = (0, 0.5) and its conduction bottom at k = (0.5, 0), but by under 0.1 eV, too little for the method to settle.", "In HSE06, by the DFT code, at the same positions and without spin–orbit coupling, the layer's gap is 1.36 eV. The crystal's gap in HSE06 is 1.25 eV.", "In the DFT code's r²SCAN+U+rVV10, the layer's gap is 0.84 eV with spin–orbit coupling and 0.91 eV without. The run with the coupling was started with the spins along the layer's normal.", "The cell given is the layer's magnetic one, with 2 times the area of its chemical cell.", "The remaining notes are on the crystal's structure and ground state.", "The crystal's relaxation moved far from the starting structure.", "The ground state's band edges weren't searched for again with spin–orbit coupling, so its gap with that may be too wide."]}, "run_times": {"this_property": ["r²SCAN+U+rVV10 single point, 12 runs (22 atoms, spin-polarised): from 20 s (9 k-points, cell with vacuum) to 2.0 min (63 k-points) on 16 vCPUs, summing to 13 min.", "r²SCAN+U+rVV10 relaxation in a fixed cell, 6 runs (22 atoms, 9 k-points, spin-polarised, cell with vacuum): from 32 s to 2.2 min (both of those: 5 steps) on 16 vCPUs, summing to 7.6 min.", "r²SCAN+U+rVV10 single point with band energies, 7 runs (22 atoms, spin-polarised, cell with vacuum): from 1.8 min (9 k-points, bands at 35 k-points) to 11 min (9 k-points, bands at 100 k-points) on 16 vCPUs, summing to 36 min.", "HSE06 single point with band energies, 2 runs (22 atoms, spin-polarised): 2.0 min (9 k-points, bands at 5 k-points) and 2.2 min (2 k-points, bands at 3 k-points, cell with vacuum) on 32 vCPUs (Intel Xeon).", "PBEsol+U single point, 2 runs (22 atoms, spin-polarised): 26 s (4 k-points) and 58 s (2 k-points, cell with vacuum) on 4 vCPUs (Intel Xeon).", "HSE06 single point, 2 runs (22 atoms, spin-polarised): 21 s (9 k-points) and 28 s (2 k-points, cell with vacuum) on 32 vCPUs (AMD EPYC).", "r²SCAN+U+rVV10+SOC single point with band energies (22 atoms, 4 k-points, bands at 12 k-points, cell with vacuum): 5.1 min on 16 vCPUs (Intel Xeon).", "Together these used 19 vCPU-hours."]}}